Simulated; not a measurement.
{"formula": "HoPtAs", "space_group": "P6_3/mmc", "property": "optical response and colour of a metal", "method": {"name": "r²SCAN", "program": "our DFT code", "known_error": "In our tests on 21 metals, its reflectance near 633 nm missed the measured one by 4 percentage points in the median, but by 19 to 28 in copper, TiN and AuAl₂, and in an earlier test by 38 in VN."}, "notes": ["The spectrum is that of independent particles, without local fields or spin–orbit coupling. The free electrons' damping isn't calculated, but taken as 0.1 eV. The transitions between bands are smeared by 0.1 eV, and their lifetimes, which would smooth peaks and dips, are left out.", "A reflectance is a flat surface's at normal incidence, and the colour is that of its mirror reflection in daylight. They and ε are means over polarisations. The film is free-standing and has that mean ε, and the sunlight is AM1.5G. The sphere is far smaller than the wavelength, and a value for a range is a mean over photon energy.", "The 4f electrons of Ho are held in the core, so every transition from or to them is missing.", "The lowest plasmon is taken as the first energy at which ε₁ rises through zero with an ε₂ under 2, or under 5 if that zero is sharp. The strongest peak of energy loss can lie far higher. Over 8 eV ε₁ often grazes zero, so the plasmon can be many eV wide, and another zero could have counted. Its energy hasn't been tested against measurement.", "The remaining notes are on the crystal's structure and ground state.", "Ho is calculated as trivalent, with its 4f electrons held in the core, so their moment and levels are left out. Its PAW file is pslibrary's, regenerated with an added f projector that was set by agreement with VASP.", "The ground state's values with spin–orbit coupling are our DFT code's without it, plus the changes that VASP finds in r²SCAN, since our DFT code can't add it with our PAW files that hold 4f electrons in the core."], "caution": "The crystal's structure or ground state is in some doubt; see the notes after the results.", "structure": {"cell": {"a": 4.257, "c": 15.139}, "sites": [["Ho", "2a", 0, 0, 0], ["Ho", "2b", 0, 0, 0.25], ["Pt", "4f", "1/3", "2/3", 0.1362], ["As", "4f", "1/3", "2/3", 0.6159]], "relaxed_in": "r²SCAN", "starting_structure": "a calculated one from the Materials Project"}, "values": {"unscreened_plasma_energy_of_free_electrons_eV": 3.1, "least_unscreened_plasma_energy_over_polarisations_eV": 2.72, "polarisation_of_plasmon_and_onset": "along c", "lowest_plasmon_eV": 14.93, "interband_onset_eV": null, "reflectance_percent": {"450 nm": 40, "550 nm": 42, "633 nm": 45, "650 nm": 46}, "permittivity_at_633_nm": {"ε1": 3.3, "ε2": 14}, "interband_ε2": {"0.5 eV": 9.4, "0.75 eV": 37, "1 eV": 24, "1.25 eV": 18, "1.5 eV": 20, "2 eV": 14, "3 eV": 12, "5 eV": 8.7}, "colour_CIELAB": {"L*": 71, "a*": 2, "b*": 2, "C*": 3}, "sunlight_absorbed_by_an_opaque_piece_percent": 52, "daylight_through_a_10_nm_film_percent": 33, "width_of_hyperbolic_range_eV": 0.01, "absorption_of_a_small_sphere_in_water_um2_per_um3": {"400 to 700 nm": 16, "700 to 1350 nm": 5.8}, "mean_interband_ε2_from_800_to_2500_nm": 23}, "ground_state": {"method": "r²SCAN", "program": "our DFT code", "energy_above_hull_meV_per_atom": 0, "magnetic_order_without_4f_moments": "none"}, "notes_on_the_results": {"notes": ["The free electrons' plasma energy is 3.10 eV (2.7 across c and 3.7 along c). The plasmon is given for light polarised along c, where the crystal conducts best. That polarisation's ε₁ first rises through zero at 0.81 eV, but with an ε₂ of 23 that is too damped to count as a plasmon. The lowest zero that is sharp, or has little loss, is the plasmon at 14.93 eV.", "Up to 8 eV, the mean ε₂ of the transitions between bands has a local peak of 36 at 0.8 eV. For light polarised along c, the ε₂ of the transitions between bands is already over 1 at 0.3 eV, the lowest energy that is looked at, so no onset is given. A clear window, in which it stays under 1 just above the plasmon, is looked for only where the plasmon lies under 5 eV.", "At 633 nm, by axis, ε is 5.6 + 15i across c and −1.3 + 12i along c. Depending on the polarisation, it reflects 44% across c and 48% along c, a contrast of 4 points.", "The absorption of a small sphere of it in water has no strong, clear peak between 0.5 and 5 eV, but rises to 43 μm² per μm³ by 5 eV. The sphere's plasmon needs ε₁ near −3.5 and a small ε₂.", "From 1.44 eV to 2.24 eV, ε₁ is negative for one polarisation and positive for another, and that is the widest of several such stretches. But to count as hyperbolic it has to be larger in size than ε₂ in both, and no such range is 0.05 eV wide. Within that stretch it comes nearest at 2.12 eV, where ε is 7.7 + 15i across c and −1.9 + 9.5i along c.", "The remaining notes are on the crystal's structure and ground state.", "Learned potentials relaxed some other structures of this formula and put them higher, and DFT didn't calculate them, so one may still be lower."]}, "run_times": {"this_property": ["Our DFT code, r²SCAN single point with independent-particle optics (12 atoms, 300 k-points, 109 empty bands): 36 min on 4 vCPUs (AMD EPYC)."]}}